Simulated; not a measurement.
{"formula": "Ba2GeP2", "space_group": "P2_1/c", "property": "large polarons", "method": {"name": "r²SCAN+rVV10, by Fröhlich's model and Feynman's solution of it, from the band masses, the Born charges and the vibrations at Γ, with the response to a field in r²SCAN", "program": "dft", "known_error": "In our tests on six simple semiconductors and halides, the electrons' coupling lay within 20% of the value that follows from measurements in five (listed by Devreese, arXiv:cond-mat/0004497) and was half of it in CuCl (whose measured phonon we took from memory), and holes, edges of d or f bands and compounds of Pb, Bi or Po weren't tested."}, "notes": ["Masses are in electron masses, at the polar phonons' energy from each band edge, and α is the Fröhlich coupling. The model leaves out short-range forces, which can trap a carrier whatever its α.", "Here k is in the reciprocal vectors of the cell that is given."], "caution": "Some of these results are doubtful; see the notes after them.", "structure": {"cell": {"a": 8.561, "b": 9.536, "c": 7.493, "beta": 105.97}, "sites": [["Ba", "4e", 0.0077, 0.1427, 0.2611], ["Ba", "4e", 0.4805, 0.6628, 0.0993], ["Ge", "4e", 0.357, 0.0296, 0.9737], ["P", "4e", 0.2369, 0.5988, 0.6582], ["P", "4e", 0.2446, 0.096, 0.6726]], "relaxed_in": "r²SCAN+rVV10", "starting_structure": "a calculated one from the Materials Project"}, "values": {"electron_frohlich_coupling": 0.804, "electron_polaron_binding_meV": 20, "electron_polaron_mass_m_e": 0.58, "hole_frohlich_coupling": 1.06, "hole_polaron_binding_meV": 27, "hole_polaron_mass_m_e": 1.1, "mean_longitudinal_polar_phonon_meV": 25}, "ground_state": {"method": "r²SCAN+rVV10", "program": "dft", "energy_above_hull_meV_per_atom": 0, "magnetic_order": "none"}, "notes_on_the_results": {"notes": ["ε∞ is 9.46 and ε₀ is 16.7, and 1/ε∞ − 1/ε₀, as a mean over directions, is 0.0459. The longitudinal polar modes that screen most lie between 15 and 47 meV. One mean stands for them only roughly.", "Electrons, at a point near k = (0.18, 0, −0.37): the conductivity mass is 0.50, and α uses ⟨√m⟩² = 0.54. Summed over the polar modes, α is 0.80, and with a mean phonon of 25 meV the length √(ħ/2mω) is 16.8 Å. The polaron is bound by 20.5 meV, and its mass is 0.58. By direction and band, the masses run from about 0.34 to 1.2 or more, so one mass stands for them only roughly.", "Holes, at Γ: the conductivity mass is 0.90, and α uses ⟨√m⟩² = 0.95. Summed over the polar modes, α is 1.06, and with a mean phonon of 25 meV the length √(ħ/2mω) is 12.6 Å. The polaron is bound by 27.2 meV, and its mass is 1.1.", "With so narrow a calculated gap, ε∞ and a light band's mass can be far off, and the polarons' values with them.", "The remaining notes are on the crystal's structure and ground state.", "At its size, the gap in r²SCAN+rVV10 is typically 20 to 40% too narrow, by our tests, and can be under half the real one."]}, "run_times": {"this_property": ["r²SCAN+rVV10 finite-difference Γ-point phonons with their ground state (20 atoms, 40 k-points): 4.9 min on 16 vCPUs (AMD EPYC).", "r²SCAN DFPT permittivity and Born charges with their ground state (20 atoms, 40 k-points, further k-points of its own for the field's response): 2.7 min on 16 vCPUs (AMD EPYC).", "r²SCAN+rVV10 single point with band energies, 3 runs (20 atoms, 40 k-points): from 12 s (bands at 1 k-point) to 41 s (bands at 197 k-points) on 16 vCPUs (AMD EPYC), summing to 83 s.", "Together these used 2.4 vCPU-hours."]}}